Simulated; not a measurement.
{"formula": "AgBiO3", "space_group": "C2/m", "property": "orbital make-up of the electronic states", "method": {"name": "r²SCAN, with Löwdin's projections of the states", "program": "our DFT code", "known_error": "In our tests on 61 crystals, our DFT code and VASP agreed within 0.05 eV on a centre and 1 point on a share nine times in ten, but another choice of orbitals often changes a share by 10 to 60% of itself, and typically moves a centre by 0.1 eV, or by 0.3 for an early metal's d and 0.7 for a metal's p."}, "notes": ["Our DFT code projects the states on free atoms' orbitals, made orthogonal by Löwdin's method, and our own script averages over energy, so counts and shares are approximate.", "A shell's centre is the mean energy of the middle 80% of its filled states, over all its element's atoms, and its marks are the means around their 10% and 90% points. Its count includes its share of the bonds, so a formally empty shell has one too.", "What a shell has below the lowest energy that is counted, as in the 2s bands of N, O and F, is left out, so its count can be short.", "Energies are from the Fermi level, and states are counted down to −12 eV, or −17 for Bi 6s. A shell may have gaps between its marks, so its centre is a mean and needn't be a level. Weight in a distant band can pull a mark far out, and the centre too.", "Densities of states are of both spins, and are converged to about 5%, except beside narrow peaks and in dips. Those at the Fermi level are averaged over about 0.1 eV, so beside a steep edge they take in its tail.", "The rest of the states lies in shells that aren't named, such as most elements' outer s, or in no orbital, as between the atoms. Most metals' empty p shells aren't projected on, so their neighbours' counts and shares take in part of that weight.", "These states are calculated without spin–orbit coupling, which would split Bi 6p.", "The remaining notes are on the crystal's structure and ground state.", "r²SCAN puts Cu's and Ag's filled d levels too high, so such a compound's gap is typically 0.8 to 1.5 eV too narrow, and can close."], "structure": {"cell": {"a": 5.718, "b": 9.786, "c": 6.095, "beta": 116.22}, "sites": [["Ag", "4i", 0.1723, 0, 0.3837], ["Bi", "4g", 0, 0.3306, 0], ["O", "4i", 0.4895, 0, 0.2218], ["O", "8j", 0.0886, 0.1845, 0.7903]], "relaxed_in": "r²SCAN", "starting_structure": "a calculated one from the Alexandria database"}, "values": {"filled_shells": {"Ag 4d": {"electrons_per_atom": 9.8, "centre_eV": -1.72, "lower_mark_eV": -3.5, "upper_mark_eV": -0.5}, "Bi 6s": {"electrons_per_atom": 1.1, "centre_eV": -9.64, "lower_mark_eV": -10.7, "upper_mark_eV": -6.9}, "Bi 6p": {"electrons_per_atom": 1.1, "centre_eV": -4.82, "lower_mark_eV": -5.7, "upper_mark_eV": -2.6}, "O 2p": {"electrons_per_atom": 4.9, "centre_eV": -3.15, "lower_mark_eV": -5.9, "upper_mark_eV": -0.9}}, "states_at_the_fermi_level_per_eV_per_atom": 0.076, "mean_states_per_eV_per_atom_in_ranges_from_the_fermi_level": {"−1.5 to 0 eV": 0.97, "−0.3 to 0 eV": 0.55, "0 to 0.3 eV": 0.028, "0 to 1.5 eV": 0.082}, "shares_at_the_fermi_level_percent": {"Ag 4d": 59, "O 2p": 37, "Bi 6s": 1, "the rest": 3}, "states_at_the_fermi_level_per_eV_per_atom_of_its_element": {"Ag 4d": 0.22, "Bi 6s": 0.003, "Bi 6p": 0.001, "O 2p": 0.046}}, "ground_state": {"method": "r²SCAN", "program": "our DFT code", "energy_above_hull_meV_per_atom": 60, "magnetic_order": "none"}, "notes_on_the_results": {"notes": ["Within 1.5 eV of the Fermi level the density of states, per eV and atom and averaged over about 0.1 eV, is highest (1.56) at the lower end of that range. Within 1.5 eV of the Fermi level it is lowest (0.027) at +0.20 eV."]}, "run_times": {"this_property": ["Our DFT code, r²SCAN single point with density of states (10 atoms, 448 k-points, 2,700-point k-mesh for the density of states): 24 s on 16 vCPUs (AMD EPYC)."]}}